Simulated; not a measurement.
{"formula": "HfPtSi", "space_group": "Pnma", "property": "plasma frequency and Fermi velocity", "method": {"name": "r²SCAN", "program": "The DFT code and BoltzTraP2 26.3.1", "known_error": "In our tests on 28 metals, its plasma frequencies missed the measured ones by 13% in the median and were mostly too high, most of all in the magnets Fe and FeSn, at 1.7 and 2.6 times the measured."}, "notes": ["BoltzTraP2 interpolated the bands from 3312 irreducible k-points. The sums over the Fermi surface are at 300 K, without spin–orbit coupling. The plasma frequency is Drude's, unscreened. All electrons are taken to have one mean free path λ, which isn't calculated. Correlations that make electrons heavier are left out."], "caution": "Some of these results are doubtful; see the notes after them.", "values": {"plasma_frequency_eV": 1.08, "rms_fermi_velocity_1e5_m_per_s": 3.53, "resistivity_times_mean_free_path_1e-16_ohm_m2": 158, "lowest_plasma_frequency_eV": 0.94, "highest_plasma_frequency_eV": 1.31, "resistivity_times_mean_free_path_along_best_axis_1e-16_ohm_m2": 112, "resistivity_times_mean_free_path_along_worst_axis_1e-16_ohm_m2": 206}, "structure": {"cell": {"a": 6.565, "b": 3.887, "c": 7.524}, "sites": [["Hf", "4c", 0.0251, 0.25, 0.177], ["Pt", "4c", 0.145, 0.25, 0.5656], ["Si", "4c", 0.2611, 0.25, 0.8776]], "relaxed_in": "r²SCAN", "starting_structure": "a measured one from the Crystallography Open Database"}, "ground_state": {"method": "r²SCAN", "program": "dft", "energy_above_hull_meV_per_atom": 0, "magnetic_order": "none"}, "notes_on_the_results": {"notes": ["The plasma frequency is 1.31 eV along b, 0.94 along c and 0.94 along a, with a root mean square of 1.08.", "The resistivity times λ is 112 × 10⁻¹⁶ Ω m² along b, 194 along a and 206 along c, with a harmonic mean of 158.", "In this method it has few carriers, whose number rests on a slight overlap of the bands, so these figures are only rough."]}, "run_times": {"this_property": ["r²SCAN single point with band energies, 11 runs (12 atoms, 240 k-points): from 9 s (bands at 184 k-points) to 31 s (bands at 1,232 k-points) on 16 vCPUs (AMD EPYC), summing to 3.6 min.", "BoltzTraP2, band interpolation and Boltzmann transport, 4 runs (12 atoms, 6 bands): from 4 s (81 irreducible k-points) to 13 s (1,232 irreducible k-points) on 4 vCPUs (AMD EPYC), summing to 25 s.", "BoltzTraP2, band interpolation and Boltzmann transport (12 atoms, 6 bands, 3,312 irreducible k-points): 32 s on 32 vCPUs (AMD EPYC).", "Together these used 76 vCPU-minutes."]}}